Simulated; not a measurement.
{"formula": "CoPt5Bi", "space_group": "P4/mmm", "property": "magnetocrystalline anisotropy and orbital moments", "method": {"name": "r²SCAN with spin–orbit coupling, in the projected form, by second variation, summed by tetrahedra", "program": "dft", "known_error": "On 20 ferromagnetic metals in our tests, given their measured structures and orders, it had the measured easy direction for 16 and the anisotropy constant within a factor of two for 10, but another order can reverse its sign. r²SCAN has no unique form for spins that can tilt. On 60 random magnets with small cells, in the DFT code but with smearing, older PAW data and coarser k-meshes, the spin–orbit part in its multicollinear form, which we trust less, differed from the projected form's by a median of 21%, and had the other sign for 6. In the projected form, second variation came within 10% of self-consistent runs for 56 of the 58 of those that had both."}, "notes": ["With so heavy an element, second variation can be a third off a self-consistent result.", "The anisotropy is for 0 K, and includes the dipolar energy. We haven't tested the orbital moments against measurements.", "An element's sites are numbered as they come in the structure.", "The remaining notes are on the crystal's structure and ground state.", "r²SCAN puts the magnetic metals Cr, Fe and Co too low in energy beside many of their compounds, so one that has been made can seem unstable, most of all where that element is among its competing phases.", "r²SCAN can give a metal moments that are too large, or that the real one lacks, and can choose the wrong order."], "values": {"anisotropy_constant_MJ_per_m3": -1.13, "anisotropy_energy_meV_per_magnetic_atom": -0.85, "easy_plane_at_right_angles_to": "c", "direction_is_clear_of_the_k_point_error": true, "orbital_moments_μB": {"spins along c": {"Co": 0.04, "Pt1": 0.066, "Pt2": 0.028}, "spins along a": {"Co": 0.024, "Pt1": 0.053, "Pt2": 0.03}}}, "structure": {"cell": {"a": 3.896, "c": 7.97}, "sites": [["Co", "1a", 0, 0, 0], ["Pt", "1c", 0.5, 0.5, 0], ["Pt", "4i", 0, 0.5, 0.2398], ["Bi", "1d", 0.5, 0.5, 0.5]], "relaxed_in": "r²SCAN", "starting_structure": "a calculated one from the Alexandria database"}, "ground_state": {"method": "r²SCAN", "program": "dft", "energy_above_hull_meV_per_atom": 67, "magnetic_order": "antiferromagnetic"}, "notes_on_the_results": {"notes": ["In the calculated order, spins are parallel out to 7.79 Å, and opposed in all of the Co–Co pairs at 7.97 Å and in none at 8.71 Å. The real crystal's pattern can be another.", "Spin–orbit coupling is added to the collinear state by second variation. In r²SCAN the spin moments within atomic spheres are Co ±2.36, Pt1 ±0.20, Pt2 ±0.13 μB.", "The spins lie in the plane at right angles to c. Along c they cost 0.85 meV per magnetic atom more, so K = −1.13 MJ/m³, to within about 0.15 from the k-points and how they are summed.", "In meV per magnetic atom, the energy along a less that along c is made of −0.59 from spin–orbit coupling in second variation with smearing, −0.22 from removing the smearing and −0.05 from the dipolar fields between the atoms (without a sample's shape). Half the change in each element's spin–orbit energy is Co +0.63, Pt −1.30, Bi −0.19. That splits what two elements cause together equally between them, and would add up to the first part if second order were exact. Here the shares add up to −0.86, which is far from it, so they are at best a rough guide to which element causes the anisotropy.", "Orbital moments are means over a site's atoms, projected on orthogonalised (Löwdin) atomic orbitals, in second variation, and positive where parallel to the atom's spin.", "The dipolar part is summed over the spin density of the run without spin–orbit coupling. It leaves out each atom's field on itself, taking an atom to be all the points that lie nearest to it.", "In its projected form, r²SCAN sees the spin density only along the direction that is being tested, so a tilt of the spins away from that direction has no exchange field.", "The finest k-mesh has 5,400 points. The directions' energies are summed on it by tetrahedra, which have no smearing but converge more slowly with the k-mesh. The density, the spin and orbital moments and the elements' shares have a Gaussian smearing of 0.1 eV. The PAW data and the cutoff, of 627 eV, are the defaults of the DFT code."]}, "run_times": {"this_property": ["r²SCAN single point (14 atoms, 200 k-points, spin-polarised): 21 s on 8 vCPUs (Intel Xeon).", "NumPy and SciPy, dipolar sum over the spin density: 3 s on 8 vCPUs (Intel Xeon).", "r²SCAN single point with force-theorem magnetic anisotropy, continued from the converged state, 2 runs (14 atoms, 200 k-points, spin-polarised): 3.9 min (1,600-point k-mesh for the non-self-consistent bands) and 7.9 min (5,400-point k-mesh for the non-self-consistent bands) on 8 vCPUs (Intel Xeon).", "Together these used 98 vCPU-minutes."]}}